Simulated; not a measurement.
{"material": "amorphous SiO₂/largely crystalline HfO₂ with an oxide layer of Be, at 10.9×10¹⁴ cations/cm²", "family": "thinner and thicker dipole layers between amorphous silica and largely crystalline hafnia", "design": {"dopant": "Be", "codopant": null, "share": 50, "cations": 12}, "added_cations_1e14_per_cm2": {"Be": 10.88}, "method": "Learned potentials made this structure. NEP89 quenched the two films, and PET-MAD relaxed them, and then, with every mass set to 25 u, melted the middle of the stack at 5000 K, held it at 3200 K for 4.5 ps, cooled it to 1400 K in 9 ps and then to 100 K, and relaxed it. r²SCAN at 500 eV (PAW, Γ point, dipole correction) then relaxed it for up to 12 steps, towards 0.12 eV/Å. Atoms tagged 0 stayed where the potentials put them, and those tagged 2 moved as one body. The undoped stacks' and crystalline oxides' values were calculated beforehand in the DFT code, with the same PAW files. A threshold shift is the vacuum step of a blank, which is the same stack with a layer of HfO₂, less this stack's. The blank's layer has as many cations as this one. What HSE06 adds to the blank is taken from a blank with eight. No cell was tested for whether bonds still join the silica to the hafnia.", "check_against_measurements": "At this dose the method failed its check. With La, Al and Y, mean shifts from the blank were 0.37 V off, where predicting no shift gives 0.29, though the three came out in the measured order. From the stack with no layer, which wasn't the check's zero, they were 0.20 V off. The measured values were interpolated or scaled from other doses, and the other elements and quantities are unchecked at this one. No measured shift was compared for Be.", "limits": "There is no silicon channel, gate metal or fixed charge, and the layer was put at the interface by hand. The potentials have no explicit long-range electrostatics. PET-MAD's energies favour large dipoles more than r²SCAN's do, so it probably exaggerates differences between layers. The slab's free faces can set its gap. The melt's height is fixed by an assumed volume for each oxide, which the added thickness mostly repeats.", "note": "This is one small glass. Its step scatters from glass to glass by 0.6 to 1.2 V, depending on the layer, so only the mean of many is a prediction. A state's shares are as the DFT code divides it among the atoms, and another division would give other shares.", "zero_of_the_shifts": "The blank only adds HfO₂ to HfO₂, which should shift nothing, yet its vacuum step lies 0.41 ± 0.05 V from that of the stack with no layer, for an unknown cause. So the zero of these shifts is unsure by about that much, and those from the blank were mostly more negative than the measured ones. This layer's mean shift is negative from the blank and positive from the stack with no layer, so the calculation doesn't show which way it moves a threshold.", "threshold_shift_of_all_cells_V": {"mean": -0.054, "standard_error": 0.084, "cells": 128, "mean_from_the_stack_with_no_layer": 0.356}, "r2SCAN": {"vacuum_step_hafnia_less_silica_eV": -1.933, "slab_gap_eV": 3.918, "highest_filled_state_shares": {"Si": 0.02, "O": 0.95, "Hf": 0.02, "Be": 0.01}, "lowest_empty_state_shares": {"Si": 0.0, "O": 0.36, "Hf": 0.63, "Be": 0.01}, "threshold_shift_V": 0.429, "largest_force_left_eV_per_angstrom": 0.095, "dopants": {"Be": {"effective_coordination_number": 3.05, "oxygen_bond_angstrom": 1.578, "share_of_its_oxygens_on_Si": 0.45, "share_of_its_oxygens_on_Hf": 0.62}}, "Si_O_Si_bridges": 40, "oxygens_on_one_Si": 16, "O_O_bonds": 0}, "structure_from_the_learned_potentials": {"cell_angstrom": [10.5, 10.5, 28.0], "elements": "Si O Si O O O O O O Si O O Si O O O Si O O O Si O O O Si O O O O O Si O Si Si Si Si Si Si O O O O O Si Si O O O Si O O Si O Si Si O O Si O Si O O O O Si O O O O O Si O O Hf O O O O O O O O Hf Hf O Hf O O Hf O O O O O O O O O Hf Hf Hf Hf Hf Hf Hf O Hf O O O O O Hf Hf Hf Hf O O O Hf O O O Hf O O O Hf O O O O O Hf Hf O O O O Hf O Hf O O O Be Be Be O O Be Be Be O O O Be O Be O Be O Be O Be O O Be", "tags": "001010011000010001111111000001010000111000110110110101100110010001101110211221221112112121212112221212111221111211212211222211222212122112121221111111111111111111111111", "positions_angstrom": [[4.132, 8.754, 5.836], [2.688, 8.373, 5.134], [9.185, 1.813, 11.684], [7.721, 10.191, 6.197], [7.291, 9.642, 14.038], [3.812, 10.216, 6.443], [1.936, 1.716, 5.954], [4.972, 1.92, 10.026], [4.11, 8.61, 12.252], [5.612, 3.394, 6.547], [0.353, 2.418, 8.044], [10.269, 0.332, 6.55], [8.254, 7.881, 8.371], [9.275, 2.628, 10.245], [8.756, 3.938, 7.806], [3.432, 5.638, 8.254], [9.342, 2.672, 8.637], [1.724, 9.473, 11.301], [9.283, 7.942, 14.821], [6.625, 3.845, 10.704], [3.277, 9.022, 10.977], [4.142, 4.348, 10.419], [9.096, 2.935, 12.834], [1.352, 6.007, 9.62], [0.407, 1.832, 6.505], [3.043, 1.366, 8.223], [9.001, 9.326, 8.354], [4.945, 4.82, 6.124], [0.233, 7.231, 5.455], [10.353, 6.689, 11.559], [9.237, 6.753, 5.894], [3.288, 7.79, 9.916], [8.638, 3.799, 6.179], [2.546, 6.866, 8.879], [3.883, 5.871, 6.699], [1.753, 7.31, 5.981], [0.246, 8.612, 14.567], [6.732, 4.775, 12.027], [3.848, 10.245, 10.12], [9.83, 2.774, 5.678], [2.514, 5.866, 5.804], [5.71, 3.415, 8.152], [2.424, 2.044, 10.642], [1.087, 10.424, 12.438], [7.04, 8.724, 5.978], [3.699, 3.894, 13.135], [0.309, 1.294, 11.799], [8.46, 1.379, 8.159], [5.353, 3.44, 9.758], [8.265, 0.541, 11.811], [4.424, 7.41, 6.724], [8.755, 7.04, 11.383], [5.634, 8.903, 5.173], [3.89, 4.941, 11.927], [1.092, 5.682, 11.165], [9.16, 6.843, 7.517], [8.917, 5.226, 5.466], [3.512, 1.27, 9.776], [8.216, 7.364, 9.888], [3.354, 1.25, 6.655], [6.888, 8.104, 7.499], [1.277, 7.279, 14.581], [7.098, 3.296, 5.882], [4.581, 2.198, 6.143], [8.854, 0.055, 7.309], [2.135, 0.466, 13.493], [8.034, 1.773, 19.101], [1.863, 7.658, 7.601], [8.07, 5.647, 11.843], [8.224, 8.221, 12.358], [6.26, 0.178, 14.874], [8.114, 7.74, 5.231], [9.176, 1.557, 22.812], [8.974, 5.91, 15.36], [8.126, 4.891, 18.928], [6.367, 1.555, 22.862], [9.177, 5.06, 22.81], [8.147, 8.436, 19.23], [1.437, 3.306, 21.05], [3.932, 8.556, 22.813], [7.204, 6.651, 14.473], [0.15, 5.078, 19.113], [1.634, 5.017, 17.51], [10.471, 10.304, 22.439], [2.721, 9.978, 17.332], [4.396, 3.299, 18.779], [3.927, 1.562, 22.808], [5.529, 6.952, 17.202], [7.804, 1.557, 21.339], [5.355, 8.797, 18.85], [3.968, 6.805, 20.853], [2.814, 8.521, 19.281], [9.183, 8.558, 22.813], [6.155, 3.192, 17.678], [5.355, 5.687, 12.22], [3.924, 5.06, 22.814], [6.366, 5.055, 22.863], [3.962, 3.313, 20.853], [6.565, 5.153, 17.329], [5.221, 6.806, 22.439], [4.129, 6.903, 18.688], [2.556, 5.058, 21.337], [9.582, 3.278, 18.844], [9.496, 6.688, 18.642], [3.699, 3.705, 15.147], [6.687, 3.307, 21.05], [10.474, 6.806, 22.434], [2.776, 5.261, 19.21], [5.95, 10.012, 16.357], [5.324, 1.355, 18.892], [0.076, 1.305, 18.903], [9.213, 3.305, 20.856], [2.893, 10.482, 15.292], [4.037, 10.326, 18.784], [7.804, 5.057, 21.339], [6.862, 8.611, 17.487], [9.216, 10.305, 20.855], [1.117, 5.057, 22.86], [8.03, 6.796, 17.145], [9.553, 10.053, 18.72], [1.117, 1.555, 22.866], [6.373, 8.558, 22.864], [6.69, 10.306, 21.047], [5.216, 3.307, 22.437], [2.536, 7.142, 17.155], [6.791, 1.7, 14.883], [6.692, 6.808, 21.052], [5.224, 10.305, 22.437], [1.44, 10.307, 21.051], [3.967, 10.303, 20.856], [0.796, 3.158, 17.618], [9.217, 6.808, 20.853], [3.427, 1.842, 15.64], [2.559, 8.558, 21.339], [2.553, 1.557, 21.34], [2.764, 1.695, 19.127], [3.396, 3.922, 17.216], [1.443, 6.808, 21.045], [2.525, 5.877, 11.952], [10.467, 3.305, 22.439], [8.421, 9.94, 17.2], [7.809, 8.557, 21.34], [1.124, 8.555, 22.862], [7.951, 4.225, 15.837], [0.662, 4.114, 11.606], [6.249, 5.413, 14.395], [1.393, 1.923, 18.398], [4.308, 9.017, 13.664], [0.978, 9.574, 15.605], [2.076, 4.912, 15.349], [7.998, 9.797, 12.612], [6.675, 1.938, 18.397], [1.231, 2.59, 11.261], [0.269, 8.443, 18.415], [10.4, 5.994, 16.808], [10.27, 5.127, 13.983], [10.063, 4.099, 12.837], [5.304, 5.168, 18.968], [2.545, 7.582, 15.582], [10.491, 9.476, 13.187], [1.887, 8.566, 17.944], [5.352, 4.847, 15.523], [7.85, 8.06, 13.991], [6.791, 4.132, 13.523], [7.306, 3.129, 14.701], [3.548, 8.514, 14.932], [4.811, 10.45, 14.127], [1.13, 5.729, 14.476]]}, "structure_after_r2SCAN": {"cell_angstrom": [10.5, 10.5, 28.0], "elements": "Si O Si O O O O O O Si O O Si O O O Si O O O Si O O O Si O O O O O Si O Si Si Si Si Si Si O O O O O Si Si O O O Si O O Si O Si Si O O Si O Si O O O O Si O O O O O Si O O Hf O O O O O O O O Hf Hf O Hf O O Hf O O O O O O O O O Hf Hf Hf Hf Hf Hf Hf O Hf O O O O O Hf Hf Hf Hf O O O Hf O O O Hf O O O Hf O O O O O Hf Hf O O O O Hf O Hf O O O Be Be Be O O Be Be Be O O O Be O Be O Be O Be O Be O O Be", "tags": "001010011000010001111111000001010000111000110110110101100110010001101110211221221112112121212112221212111221111211212211222211222212122112121221111111111111111111111111", "positions_angstrom": [[4.132, 8.754, 5.836], [2.688, 8.373, 5.134], [9.188, 1.848, 11.667], [7.721, 10.191, 6.197], [7.277, 9.695, 13.988], [3.812, 10.216, 6.443], [1.936, 1.716, 5.954], [4.997, 1.926, 10.03], [4.125, 8.645, 12.22], [5.612, 3.394, 6.547], [0.353, 2.418, 8.044], [10.269, 0.332, 6.55], [8.254, 7.881, 8.371], [9.264, 2.676, 10.239], [8.756, 3.938, 7.806], [3.432, 5.638, 8.254], [9.342, 2.672, 8.637], [1.739, 9.502, 11.232], [9.289, 8.022, 14.758], [6.639, 3.868, 10.68], [3.295, 9.038, 10.939], [4.146, 4.361, 10.391], [9.13, 2.959, 12.831], [1.348, 6.005, 9.602], [0.407, 1.832, 6.505], [3.043, 1.366, 8.223], [9.001, 9.326, 8.354], [4.945, 4.82, 6.124], [0.233, 7.231, 5.455], [10.362, 6.719, 11.536], [9.237, 6.753, 5.894], [3.303, 7.783, 9.909], [8.638, 3.799, 6.179], [2.546, 6.866, 8.879], [3.883, 5.871, 6.699], [1.753, 7.31, 5.981], [0.247, 8.696, 14.491], [6.739, 4.811, 11.988], [3.884, 10.248, 10.082], [9.83, 2.774, 5.678], [2.514, 5.866, 5.804], [5.71, 3.415, 8.152], [2.461, 2.048, 10.648], [1.098, 10.467, 12.354], [7.04, 8.724, 5.978], [3.715, 3.925, 13.087], [0.31, 1.328, 11.73], [8.46, 1.379, 8.159], [5.36, 3.447, 9.748], [8.256, 0.586, 11.772], [4.424, 7.41, 6.724], [8.762, 7.066, 11.364], [5.634, 8.903, 5.173], [3.903, 4.975, 11.886], [1.097, 5.702, 11.15], [9.16, 6.843, 7.517], [8.917, 5.226, 5.466], [3.537, 1.279, 9.767], [8.198, 7.358, 9.879], [3.354, 1.25, 6.655], [6.888, 8.104, 7.499], [1.278, 7.369, 14.506], [7.098, 3.296, 5.882], [4.581, 2.198, 6.143], [8.854, 0.055, 7.309], [2.142, 0.528, 13.404], [8.044, 1.91, 19.015], [1.863, 7.658, 7.601], [8.085, 5.674, 11.829], [8.23, 8.266, 12.316], [6.259, 0.26, 14.808], [8.114, 7.74, 5.231], [9.196, 1.697, 22.718], [9.002, 5.994, 15.293], [8.147, 5.03, 18.85], [6.387, 1.695, 22.769], [9.197, 5.2, 22.716], [8.158, 8.576, 19.138], [1.457, 3.446, 20.957], [3.952, 8.696, 22.72], [7.217, 6.715, 14.413], [0.163, 5.214, 19.041], [1.653, 5.148, 17.432], [10.491, 10.444, 22.345], [2.709, 10.094, 17.253], [4.416, 3.426, 18.701], [3.947, 1.702, 22.714], [5.529, 7.079, 17.114], [7.824, 1.697, 21.246], [5.36, 8.918, 18.773], [3.988, 6.945, 20.76], [2.824, 8.655, 19.195], [9.203, 8.698, 22.719], [6.171, 3.322, 17.603], [5.364, 5.728, 12.172], [3.944, 5.2, 22.72], [6.386, 5.195, 22.77], [3.982, 3.453, 20.76], [6.572, 5.281, 17.246], [5.241, 6.946, 22.345], [4.142, 7.033, 18.599], [2.576, 5.198, 21.244], [9.594, 3.42, 18.749], [9.512, 6.824, 18.555], [3.708, 3.804, 15.093], [6.707, 3.447, 20.956], [10.494, 6.946, 22.341], [2.793, 5.397, 19.125], [5.926, 10.117, 16.297], [5.341, 1.476, 18.811], [0.085, 1.428, 18.79], [9.233, 3.445, 20.762], [2.884, 10.589, 15.21], [4.051, 10.453, 18.683], [7.824, 5.197, 21.245], [6.864, 8.726, 17.408], [9.236, 10.445, 20.761], [1.137, 5.197, 22.767], [8.038, 6.916, 17.064], [9.561, 10.184, 18.614], [1.137, 1.695, 22.773], [6.393, 8.698, 22.771], [6.71, 10.446, 20.953], [5.236, 3.447, 22.343], [2.536, 7.265, 17.081], [6.826, 1.766, 14.833], [6.712, 6.948, 20.959], [5.244, 10.445, 22.344], [1.46, 10.447, 20.957], [3.987, 10.443, 20.762], [0.809, 3.295, 17.535], [9.237, 6.948, 20.759], [3.423, 1.944, 15.589], [2.579, 8.698, 21.246], [2.573, 1.697, 21.246], [2.768, 1.83, 19.034], [3.414, 4.049, 17.148], [1.463, 6.948, 20.951], [2.532, 5.908, 11.928], [10.487, 3.445, 22.346], [8.426, 10.05, 17.101], [7.828, 8.697, 21.247], [1.144, 8.695, 22.768], [7.983, 4.312, 15.781], [0.681, 4.132, 11.581], [6.262, 5.49, 14.325], [1.402, 2.044, 18.289], [4.314, 9.108, 13.614], [0.965, 9.676, 15.523], [2.104, 5.032, 15.274], [7.979, 9.841, 12.559], [6.684, 2.064, 18.312], [1.25, 2.609, 11.221], [0.282, 8.572, 18.332], [10.411, 6.11, 16.737], [10.297, 5.189, 13.927], [10.09, 4.127, 12.812], [5.318, 5.302, 18.886], [2.541, 7.681, 15.508], [10.495, 9.527, 13.099], [1.898, 8.7, 17.868], [5.362, 4.954, 15.454], [7.849, 8.122, 13.939], [6.799, 4.182, 13.485], [7.326, 3.202, 14.664], [3.541, 8.62, 14.873], [4.814, 10.549, 14.056], [1.154, 5.819, 14.383]]}, "run_times": ["melt and quench of 2 cells with the learned potential PET-MAD, 64 runs (168 atoms): 2,757 to 4,748 s each on 4 vCPUs (AMD EPYC, Intel Xeon).", "r²SCAN relaxation, 128 runs (168 atoms): 110 to 756 s each on 16 vCPUs (AMD EPYC, Intel Xeon).", "HSE06 single point, 4 runs (168 atoms): 396 to 638 s each on 16 vCPUs (AMD EPYC, Intel Xeon)."]}